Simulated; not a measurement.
{"formula": "RbGe3NbO9", "space_group": "P-6c2", "property": "piezoelectric response", "method": {"name": "r²SCAN, from the Berry phases and stresses of strained cells, the Born charges and the vibrations at Γ, at 0 K", "program": "dft", "known_error": "In our tests of r²SCAN on three crystals like wurtzite, d₃₃ was 2 to 20% from the measured one, and a soft crystal's coefficients, or those whose electrons' and atoms' parts largely cancel, can be much further off."}, "notes": ["The coefficients are the independent ones of one domain, in Voigt's notation, with x along a and y in the plane of a and b. e is for a held strain, and d for a free crystal. Both change sign in the inverted crystal.", "The remaining notes are on the crystal's structure and ground state.", "In a wide-gap oxide of Ti, V, Nb, Ta, Mo or W, the gap in r²SCAN is typically 0 to 15% below the measured edge of absorption, by our tests."], "caution": "Some of these results are doubtful; see the notes after them.", "structure": {"cell": {"a": 7.072, "c": 10.218}, "sites": [["Rb", "2a", 0, 0, 0], ["Ge", "6k", 0.4539, 0.0442, 0.25], ["Nb", "2c", "1/3", "2/3", 0], ["O", "6k", 0.4031, 0.2641, 0.25], ["O", "12l", 0.1059, 0.4359, 0.1105]], "relaxed_in": "r²SCAN", "starting_structure": "a measured one from the Crystallography Open Database"}, "values": {"largest_longitudinal_e_C_per_m2": 0.03, "largest_longitudinal_d_pC_per_N": 0.3, "largest_shear_d_pC_per_N": 0.6, "size_of_hydrostatic_d_pC_per_N": 0.0, "largest_longitudinal_g_mV_m_per_N": 4.0, "largest_thickness_coupling_k2_percent": 0.0, "largest_shear_thickness_coupling_k2_percent": 0.0, "largest_clamped_film_e31f_C_per_m2": 0.03, "largest_harvesting_figure_GPa": 0.01, "e_C_per_m2": {"e22": -0.03}, "d_pC_per_N": {"d22": -0.3}, "elastic_constants_GPa": {"C11": 114, "C12": 25.6, "C13": 52.5, "C33": 163, "C44": 31.1}}, "ground_state": {"method": "r²SCAN", "program": "dft", "energy_above_hull_meV_per_atom": 10, "magnetic_order": "none"}, "notes_on_the_results": {"notes": ["The longitudinal e is largest in size along the lattice's [1 −1 0], at −0.03 C/m². Of that, +0.12 comes from the electrons with the atoms held, and −0.15 from the atoms' shifts, to which the vibration at 771 cm⁻¹ (89% O and 11% Ge, by kinetic energy) gives −0.25.", "A plate's most nearly longitudinal thickness vibration has a coupling k² of under 0.1%, however the plate is cut. A shear thickness vibration's k² is under 0.1% in any cut.", "In a film that its substrate holds in the plane, the transverse coefficient e₃₁,f, which is the charge on its faces for a stretch in the plane, is up to 0.03 C/m² in size, with the film's normal along the lattice's [1 −1 0]. The harvesting figure e₃₁,f²/ε is under 0.1 GPa.", "In size, the largest longitudinal d is 0.3 pC/N, along the lattice's [1 −1 0]. The largest voltage coefficient g of a plate with electrodes on its faces, which is d over the free crystal's permittivity, both along its normal, is 4.0 mV m/N, along the lattice's [1 −1 0]. The largest shear coefficient of any cut is 0.6 pC/N in size, with the field along a, and the shear in a plane that contains the field. The crystal isn't polar, so an equal pressure on all sides gives no polarisation.", "No total e here reaches 0.1 C/m², and two programs' values can differ by 0.02 C/m², so e and the figures that follow from it are rough."]}, "run_times": {"this_property": ["r²SCAN DFPT Γ-point phonons, permittivity and Born charges with their ground state (28 atoms, 48 k-points, further k-points of its own for the field's response): 1.8 min on 16 vCPUs (AMD EPYC).", "r²SCAN single point with Berry-phase polarisation, 3 runs (28 atoms, 48 k-points): 18 to 25 s each on 4 vCPUs (AMD EPYC), summing to 61 s.", "r²SCAN single point with Berry-phase polarisation, 2 runs (28 atoms, 48 k-points): 13 to 14 s each on 16 vCPUs (AMD EPYC).", "Together these used 39 vCPU-minutes."]}}